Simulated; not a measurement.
{"formula": "LaMg2VN4", "space_group": "Pmn2_1", "property": "relaxed structure and formation energy", "method": {"name": "r²SCAN", "program": "dft", "known_error": "On compounds other than oxides and halides in our tests, it missed measured formation enthalpies by 0.06 eV per atom and volumes by 1.6% on average. Its competing phases and elements may have used any of our builds. Put on one zero, their energies agreed within 0.13 meV per atom in nine of ten, but about one magnetic run in fifty ended in another state."}, "notes": ["A learned potential took the relaxation's first steps, and DFT finished it. No distortion of lower symmetry was looked for, except any that an order of spins or orbitals brings, so the crystal may be unstable against one.", "The hull is built from a list of measured and predicted phases of these elements, in the same method. Most of those were relaxed by a learned potential and then loosely by DFT, which in a few left the potential's cell as it was.", "In our tests the cohesive energies of 22 transition metals missed by 0.4 eV per atom on average, and a compound carries its elements' errors in proportion.", "A label such as N1 counts that element's sites, in the structure's order.", "Our list of phases has no other structure of this formula, so none was compared.", "The gap in r²SCAN is typically 20 to 30% too narrow, by our tests."], "structure": {"cell": {"a": 7.1, "b": 5.826, "c": 5.427}, "sites": [["La", "2a", 0, 0.1499, 0], ["Mg", "4b", 0.2454, 0.3397, 0.485], ["V", "2a", 0, 0.8051, 0.4786], ["N", "2a", 0, 0.1201, 0.5212], ["N", "2a", 0, 0.7665, 0.1488], ["N", "4b", 0.2074, 0.6729, 0.6067]], "relaxed_in": "r²SCAN", "before_relaxation": {"source": "a calculated one from the Alexandria database", "space_group": "Pmn2_1", "cell": {"a": 7.132, "b": 5.893, "c": 5.449}, "sites": [["La", "2a", 0, 0.1494, 0], ["Mg", "4b", 0.2457, 0.3392, 0.4842], ["V", "2a", 0, 0.8061, 0.4775], ["N", "2a", 0, 0.1199, 0.5233], ["N", "2a", 0, 0.7711, 0.1458], ["N", "4b", 0.2091, 0.6727, 0.6035]]}}, "values": {"formation_energy_eV_per_atom": -1.282, "energy_above_hull_meV_per_atom": 0, "cohesive_energy_eV_per_atom": 5.18, "band_gap_eV": 2.74, "gap_is_direct": false, "least_direct_gap_eV": 2.81, "density_g_per_cm3": 4.36, "volume_Å3_per_atom": 14.03, "magnetic_order": "none", "dimensions_of_bonding": 3, "is_polar": true, "nearest_neighbours_Å": {"V–N": 1.8, "Mg–N": 2.07, "La–N": 2.38}, "neighbours": {"La": "5 N at 2.38 to 2.83 Å, 4 V (1 at 3.28, 1 at 3.47 and 2 at 3.56 Å) and 8 Mg at 3.34 to 3.48 Å [distorted LaN₅ trigonal bipyramid]", "Mg": "4 N at 2.07 to 2.17 Å [MgN₄ tetrahedron, angles 101 to 119°]", "V": "4 N (3 at 1.80 and 1 at 1.85 Å), 8 Mg at 3.22 to 3.57 Å and 4 La (1 at 3.28, 1 at 3.47 and 2 at 3.56 Å) [VN₄ tetrahedron, angles 104 to 112°]", "N1": "1 V at 1.85 Å, 2 Mg at 2.17 Å and 2 La at 2.60 and 2.83 Å", "N2": "1 V at 1.80 Å, 2 Mg at 2.11 Å and 1 La at 2.38 Å", "N3": "1 V at 1.80 Å, 2 Mg at 2.07 and 2.08 Å and 1 La at 2.39 Å"}, "shortest_distances_of_other_pairs_Å": {"Mg–Mg": 3.3}, "lowest_mixture_of_other_formulas": [{"formula": "Mg2VN3", "space_group": "Cmc2_1", "share_of_atoms": 0.75, "formation_energy_eV_per_atom": -1.161, "structure_is_from": "the Materials Project"}, {"formula": "LaN", "space_group": "I4mm", "share_of_atoms": 0.25, "formation_energy_eV_per_atom": -1.531, "structure_is_from": "our own calculations"}], "energy_above_that_mixture_meV_per_atom": -29}, "notes_on_the_results": {"notes": ["Through its 5 N, La shares edges with 2 Mg and 1 V, and corners with 2 La (La–N–La 173°), 6 Mg and 3 V. Through its 4 N, Mg shares an edge with 1 La, and corners with 3 La, 4 Mg (Mg–N–Mg 105 to 118°) and 4 V. Through its 4 N, V shares an edge with 1 La, and corners with 3 La and 8 Mg.", "The formation energy is relative to double hcp La, hcp Mg, bcc V and N₂ molecules.", "The LaN in the mixture lies 12 meV per atom below a measured form, which is in space group Fm-3m (COD 1537959).", "The relaxed crystal is itself among the listed phases, one from Alexandria.", "No moments survive from a start with parallel spins.", "The band gap is indirect, from the zone-boundary point k = (0, 0.5, 0) to a point near k = (0.4, 0.5, 0.01). The least direct gap lies at the zone-boundary point k = (0, 0.5, 0). Here k is in the reciprocal axes of the conventional cell."]}, "run_times": {"relaxation_and_ground_state": ["The learned potential PET-OMat, first guess at the structure, which DFT may not use (16 atoms): 7 s on 4 vCPUs (Intel Xeon).", "r²SCAN single point, 2 runs (16 atoms): 23 s (180 k-points) and 25 s (48 k-points, spin-polarised) on 4 vCPUs (AMD EPYC).", "r²SCAN relaxation (16 atoms, 48 k-points, 6 steps): 21 s on 4 vCPUs (AMD EPYC).", "r²SCAN single point with band energies (16 atoms, 48 k-points, bands at 73 k-points): 11 s on 16 vCPUs (AMD EPYC).", "r²SCAN single point with band energies, 2 runs (16 atoms, 48 k-points): 16 s (bands at 17 k-points) and 21 s (bands at 33 k-points) on 4 vCPUs (AMD EPYC).", "Together these used 10 vCPU-minutes."]}}